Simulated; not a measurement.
{"formula": "K2BaMnV2O8", "space_group": "P-3m1", "property": "core-level binding energy in X-ray photoemission", "of": {"line": "K 2p3/2"}, "method": {"name": "r²SCAN+U (U = 1.7 eV on Mn and 1 eV on V) without the valence electrons' spin–orbit coupling, with a core electron taken out of one atom in a supercell of 84 atoms, and the valence electrons relaxed (ΔSCF)", "program": "dft", "known_error": "We have set no line with a U against a measurement. Without one, r²SCAN's own energies in crystals with a gap were usually too high, by up to 1.3 eV for a 1s line and 3.8 for others."}, "notes": ["The spins were started in the crystal's ferromagnetic order.", "Counted from the valence band's top, an energy tells as much of that top as of the atom's charge, and a spectrum that is counted from the Fermi level would lie higher.", "The energies are the calculation's own, with no measured line to set their scale. In the supercell, the DFT code's search for a lower state of the electrons was off. Satellites, vibrations and surfaces are left out.", "The remaining notes are on the crystal's structure and ground state.", "In our tests on oxides of divalent Mn or Ni, the gap in r²SCAN with a U was mostly too narrow, by up to 1.8 eV.", "r²SCAN+U can choose the wrong magnetic order, or give one to a crystal that really has none."], "caution": "The crystal's structure or ground state is in some doubt; see the notes after the results.", "values": {"binding_energy_from_the_valence_band_top_eV": 293.22, "counted_from": "the valence band's top"}, "structure": {"cell": {"a": 5.707, "c": 7.367}, "sites": [["K", "2d", "1/3", "2/3", 0.3442], ["Ba", "1a", 0, 0, 0], ["Mn", "1b", 0, 0, 0.5], ["V", "2d", "1/3", "2/3", 0.7695], ["O", "2d", "1/3", "2/3", 0.9968], ["O", "6i", 0.1697, 0.8303, 0.6877]], "relaxed_in": "r²SCAN+U (U = 1.7 eV on Mn and 1 eV on V)", "starting_structure": "a measured one from the Crystallography Open Database"}, "ground_state": {"method": "r²SCAN+U", "program": "dft", "energy_above_hull_meV_per_atom": 0, "magnetic_order": "ferromagnetic", "kind_of_order_is_decided_in_this_method": false}, "notes_on_the_results": {"notes": ["The same calculation in plain r²SCAN gives 293.72 eV.", "The hole leaves the supercell charged. The DFT code adds 0.46 eV for its periodic images, with the electrons' permittivity of 3.7 to 3.8 that it gives in PBEsol+U.", "The remaining notes are on the crystal's structure and ground state.", "The magnetic order is undecided, since the lowest states are too close to rank with confidence.", "The gap depends on the order: in r²SCAN+U and on the same k-points, another state, with opposed spins and no net moment, has a gap that is 0.05 eV wider."]}, "run_times": {"this_property": ["r²SCAN+U single point (14 atoms, 18 k-points, spin-polarised): 7 s on 4 vCPUs (Intel Xeon).", "PBEsol+U DFPT permittivity and Born charges with their ground state (14 atoms, 48 k-points, further k-points of its own for the field's response, spin-polarised): 16 s on 16 vCPUs (AMD EPYC).", "pydefect, image-charge correction: 2 s on 4 vCPUs (AMD EPYC).", "r²SCAN+U ΔSCF core-level binding energy from a ground state and a core-hole run (84 atoms, 3 k-points, spin-polarised): 2.6 min on 16 vCPUs (Intel Xeon).", "r²SCAN single point (14 atoms, 18 k-points, spin-polarised): 6 s on 4 vCPUs (Intel Xeon).", "r²SCAN ΔSCF core-level binding energy from a ground state and a core-hole run (84 atoms, 3 k-points, spin-polarised): 2.3 min on 16 vCPUs (Intel Xeon).", "Together these used 84 vCPU-minutes."]}}